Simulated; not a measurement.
{"formula": "Y3Co2Ge3", "space_group": "Cmcm", "property": "surface energy and work function", "of": {"face": "(0 1 0)", "termination": "2 Y, with 2 Ge at 0.39 Å beneath it as cut"}, "method": {"name": "r²SCAN on a slab", "program": "dft", "known_error": "In our r²SCAN tests on four faces of Fe and Ni, work functions were 0.25 to 1.0 eV too low, and Fe's mean surface energy matched measurement; other magnets' are untested."}, "notes": ["The slab was started in the crystal's magnetic order, and no other was tried at the face.", "The surface stress is rough: in our test on one face of a metal, it went from 0.8 to 1.9 N/m with the mesh and the thickness.", "The moments are sizes, for each element's outermost atoms, however deep those lie. Each is within a sphere whose radius is about 0.4 of its atom's shortest bond, so a change in that bond at the face changes the value by that alone.", "The cut breaks 17.1 Y–Ge (3.16 to 3.17 Å), 17.1 Y–Y (3.53 to 3.68 Å), 6.8 Y–Co (3.10 Å) and 3.4 Ge–Ge (2.80 Å) bonds per nm², for the two new faces together.", "The slab is bare and stoichiometric. A learned potential (PET-OMat) chose its cut and starting positions, from which r²SCAN relaxed it. A reconstruction may have been missed, and no other thickness was tried.", "The remaining notes are on the crystal's structure and ground state.", "r²SCAN puts the magnetic metals Cr, Fe and Co too low in energy beside many of their compounds, so one that has been made can seem unstable, most of all where that element is among its competing phases.", "r²SCAN can give a metal moments that are too large, or that the real one lacks, and can choose the wrong order."], "values": {"surface_energy_J_per_m2": 0.99, "work_function_eV": 2.85, "tensile_surface_stress_averaged_over_directions_N_per_m": 1.2, "outer_atoms_move_out_from_slab_middle_A": {"Y": -0.12}, "moment_within_spheres_of_topmost_atoms_μB": {"Co": 1.4}, "their_moment_within_spheres_in_the_crystal_μB": {"Co": 1.32}}, "structure": {"cell": {"a": 4.191, "b": 10.47, "c": 13.938}, "sites": [["Y", "4c", 0, 0.1367, 0.25], ["Y", "8f", 0, 0.4157, 0.1096], ["Co", "8f", 0, 0.29, 0.5867], ["Ge", "4c", 0, 0.8336, 0.25], ["Ge", "8f", 0, 0.122, 0.0411]], "relaxed_in": "r²SCAN", "starting_structure": "a calculated one from the Materials Cloud three-dimensional crystals database, as copied in the data set Massive Atomic Diversity", "slab": {"atoms": 32, "thickness_A": 10.5, "surface_cell": {"a": 4.19, "b": 13.94, "gamma": 90.0}}}, "ground_state": {"method": "r²SCAN", "program": "dft", "energy_above_hull_meV_per_atom": 11, "magnetic_order": "antiferromagnetic"}, "run_times": {"this_property": ["The learned potential PET-OMat, first guess at the structure, which DFT may not use (32 atoms): 7 s on 4 vCPUs (Intel Xeon).", "The learned potential PET-OMat, screening and relaxations of candidate slabs, 3 runs (at most 96 atoms): from 47 s (1 face) to 2.8 min (8 faces) on 16 vCPUs, summing to 4.5 min.", "r²SCAN relaxation in a fixed cell, 3 runs (spin-polarised, cell with vacuum): from 61 s (32 atoms, 27 k-points, 5 steps) to 6.7 min (96 atoms, 12 k-points, 7 steps) on 16 vCPUs (AMD EPYC), summing to 9.7 min.", "r²SCAN single point, 6 runs (spin-polarised): from 94 s (32 atoms, 78 k-points, cell with vacuum) to 10 min (96 atoms, 24 k-points, cell with vacuum) on 16 vCPUs, summing to 20 min.", "Together these used 9.0 vCPU-hours.", "These runs were for 3 cuts of its faces together."]}}